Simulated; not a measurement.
{"film": "amorphous Ga–Zn oxide (Ga:Zn = 1:2)", "defect": "two H in an oxygen vacancy", "method": "Plane-wave PAW DFT in VASP 6.6.1, with the potentials In_d, Ga_d_GW, Zn, O and H, at 450 eV, in a periodic amorphous cell of about 72 metal atoms, made self-consistent at the one k-point (¼, ¼, ¼). Each run begins with a rough one in PBEsol, which in a charged cell gives a BRMIX warning, as it starts from neutral atoms. Every run is a single point at a structure that r²SCAN relaxed in our DFT code, in a cell that a learned potential had quenched. A defect's structure is a minimum from a search about one site. It needn't be the lowest there, nor its charge the stable one. The cell has one defect for about 100 O, and a uniform background cancels any charge. Its O are matched to the perfect film's by the least movement, which also names any vacant site, and a distance from the defect is from the nearest of that site and its H. r²SCAN and LAK are meta-GGAs, and HSE06 is a screened hybrid. A shift is a core electron's binding energy, as XPS sees it, less its element's mean in the perfect cell. An initial-state shift has no hole, and is that of the depth of r²SCAN's 1s level, for the metals too. A shift with the hole comes from the cost in total energy of taking an electron from one atom's O 1s, In 3d, Ga 2p or Zn 2p shell and out of the cell, while the valence electrons relax, without spin, and the atoms and the other core electrons are held. That cost less the 1s level's depth is set against its mean over eight O, or two atoms of that metal, drawn at random from the perfect cell, and the difference is added to the initial-state shift. A defect's cell is aligned with the perfect one on the levels of the half of the atoms that lie furthest from the defect. The atoms described are any hydroxyl's O, the nearest metal to any H on metal and, where electrons are trapped, the nearby metal or pair of metals whose spheres gain most s electrons in r²SCAN. Beside an H, those must also match the metals that hold the electrons in our DFT code. If that leaves no O or no metal, the most changed one is added, which is that within 4 Å whose 1s level the defect moves most, up or down. In, Ga and Zn count as bonded to O within 2.65, 2.35 and 2.5 Å, and to H within 2.45, 2.2 and 2.25, and H to O within 1.3.", "film's_making": "The film is modelled by 7 cubic, periodic and stoichiometric cells of 156 atoms, with no surface and no hydrogen of their own. A learned potential cooled each from a melt, at 30 K/ps from 1,900 to 700 K, at no pressure. Most compositions were cooled more slowly, but those like this one then tend to crystallise. 1 more of this film's cells was dropped for beginning to crystallise. r²SCAN relaxed the cells to zero pressure, though a cube keeps a shear stress of about 1 GPa, and aged them: it put a vacancy (neutral, and +2) or a proton at each O, or a hydride beside each metal atom, relaxed, undid that and relaxed again, and kept any form that was over 0.04 eV lower with no O–O or metal–metal bond. A wider search can still find lower ones. A sputtered or ALD film isn't made so, and its structure may differ.", "known_errors": "An initial-state shift can have the wrong sign beside a defect: in our first 450 or so defects, r²SCAN's hole added 0.4 to 1.0 eV at a hydroxyl, and took 0.3 to 1.0 eV from a metal with trapped electrons, 0.2 ± 0.1 from a hydride's metal and 0.1 ± 0.2 from an O beside a vacancy. Beside a charged defect that was alone, with no free carriers, the shifts would be roughly 0.2 eV higher for each positive charge and lower for each negative one, which can be 100% of them, and that isn't added. The few drawn atoms leave the zero of the shifts with a hole unsure by about 0.04 eV, or 8% of a shift of 0.5 eV. In five defects' cells, a cutoff of 600 eV or four k-points moved r²SCAN's shifts by at most 0.01 eV, or 2% of their mean size. Between gases, such shifts were within about 5% of those of PySCF with all electrons, though each metal had only two or three gases. No larger cell was tried, and no second code has repeated a film.", "lab_check": "Against hydroxyls' measured O 1s shifts in eight crystalline hydroxides and oxyhydroxides, r²SCAN's were 14% (0.16 eV) off on average, mostly too small, which passes our bar of 25%. LAK's and HSE06's were 12% off. In amorphous InGaZnO₄, ZnGa₂O₄ and ZnAl₂O₄, seven separations of O 1s from a metal's line, less the same in that metal's own oxide, were 92% (0.23 eV) off in r²SCAN, which misses that bar, though the sources themselves scatter by 0.1 to 0.3 eV. The shifts of metal–metal bonds in GaSe and InSe had the right sign and were 33% too small, but are too few for a test. No shift at a vacancy or a hydride was checked.", "series": "XPS shifts: pairs of H in oxygen vacancies in amorphous Ga–Zn oxide (Ga:Zn = 1:2)", "cell": {"name": "cell 2, site 131", "atoms_with_no_defect": "Ga24 Zn48 O84", "side_Å": 12.45, "film's_density_g/cm³": 5.14}, "charge": "0", "hydrogen_is": "two H on metals", "metals_about_the_vacant_site_in_the_perfect_film": "Ga2Zn", "atoms_within_4_Å_of_the_defect_or_described_below,_by_their_numbers_in_this_cell,_xyz_in_Å": "the vacant site: -0.72 0.60 -1.86; H 155: 0.00 0.00 0.00; H 156: -1.00 0.66 -2.11; Ga 23: -2.31 1.27 -1.33; Zn 59: 0.13 1.60 0.41; Zn 53: 1.07 -1.02 0.79; Zn 37: -1.47 -0.81 -3.01; Zn 41: 0.46 1.34 -3.91; O 98: 0.00 -0.52 2.61; O 84: -1.69 2.15 0.13; O 79: 2.71 -0.29 -0.18; O 123: -0.56 -0.28 -4.67; O 122: -2.96 2.61 -2.37; O 141: -3.34 -0.38 -3.32; O 110: -3.32 -0.09 -0.49; O 112: 0.77 -2.82 0.01; O 81: 1.44 2.46 -0.67; O 104: -1.63 -2.27 -1.71; Zn 26: -2.44 -1.78 -0.03; O 115: 2.23 0.77 -2.97; Ga 2: 2.64 1.20 -1.25; O 130: 0.80 -1.95 -3.04; O 145: 0.18 2.46 2.17; O 76: -1.35 2.43 -4.88; Ga 0: -0.74 1.16 3.09; Ga 4: 0.06 -2.95 -1.73; O 140: 0.72 3.29 -3.46; O 142: -1.96 -2.56 1.74; Ga 20: 1.12 3.90 -1.81; O 96: 2.76 -1.54 2.11; Zn 50: -4.67 -0.70 -2.00; Ga 18: -1.15 -1.87 3.26; Zn 60: -2.34 4.35 -1.70; Zn 30: 2.53 -1.19 -3.25; O 151: -2.58 1.22 2.76; Zn 49: -1.33 0.77 -6.09", "about_this_form": ["The film doesn't go back once this defect is undone, so its changes include a lasting rearrangement."], "atoms": [{"line": "O 1s of atom 115", "is": "the most changed O within 4 Å", "neighbours_(and_how_many_O_each_metal_has)": "Ga at 1.82 Å (4 O), Zn at 2.00 Å (4 O), Zn at 2.09 Å (5 O), Ga at 2.14 Å (5 O)", "from_the_defect_Å": 3.15, "in_the_perfect_film": "Ga at 1.88 Å (4 O), Ga at 1.88 Å (4 O), Ga at 2.08 Å (5 O), Zn at 2.10 Å (4 O)", "moved_from_there_Å": 1.33, "initial-state_shift_in_r²SCAN_eV": 0.01, "of_which_the_change_from_the_perfect_film_eV": -0.63, "shift_with_the_hole_eV": {"r²SCAN": 0.08, "LAK": 0.09, "HSE06": 0.09}}, {"line": "Zn 2p of atom 59", "is": "the nearest metal to an H on metal", "neighbours": "O at 1.91, 1.92 and 1.95 Å; H at 1.66 Å; nearest metal Zn at 2.81 Å", "from_the_defect_Å": 1.66, "in_the_perfect_film": "O at 1.94, 1.96, 1.97 and 1.98 Å; nearest metal Zn at 2.82 Å", "moved_from_there_Å": 1.95, "initial-state_shift_in_r²SCAN_eV": 0.11, "of_which_the_change_from_the_perfect_film_eV": -0.12, "shift_with_the_hole_eV": {"r²SCAN": -0.3, "LAK": -0.38, "HSE06": -0.34}}, {"line": "Ga 2p of atom 23", "is": "the nearest metal to an H on metal", "neighbours": "O at 1.82, 1.82 and 1.88 Å; H at 1.64 Å; nearest metal Zn at 2.80 Å", "from_the_defect_Å": 1.64, "in_the_perfect_film": "O at 1.79, 1.85, 1.85 and 1.86 Å; nearest metal Zn at 3.07 Å", "moved_from_there_Å": 0.51, "initial-state_shift_in_r²SCAN_eV": 0.05, "of_which_the_change_from_the_perfect_film_eV": 0.29, "shift_with_the_hole_eV": {"r²SCAN": -0.17, "LAK": -0.15, "HSE06": -0.16}}], "other_atoms_within_4_Å": {"columns": "the atom (and its neighbours), its distance from the defect in Å, its initial-state shift in r²SCAN, and the change in that from the perfect film, in eV", "rows": ["Zn 53 (4 O and 1 H, was 4 O) 1.68 0.47 0.29", "Zn 37 (3 O and 1 H, was 5 O) 1.78 0.34 0.34", "Zn 41 (5 O, was 4 O) 2.42 -0.12 -0.17", "O 98 (Ga2Zn2, was Ga2Zn) 2.66 0.12 -0.27", "O 84 (GaZn2, was Ga2Zn2) 2.70 -0.56 -0.57", "O 79 (Ga2Zn2, was GaZn2) 2.73 0.01 0.12", "O 123 (Zn4) 2.77 -0.03 -0.12", "O 122 (GaZn3, was GaZn2) 2.78 -0.27 0.23", "O 141 (GaZn2) 2.84 -0.26 -0.18", "O 110 (GaZn3) 2.92 0.31 -0.17", "O 112 (Ga2Zn) 2.92 0.46 0.00", "O 81 (Ga2Zn, was Ga2Zn2) 2.93 -0.01 -0.22", "O 104 (GaZn2, was Ga2Zn2) 3.02 -0.09 -0.35", "Zn 26 (4 O) 3.02 0.07 -0.20", "Ga 2 (4 O) 3.16 0.02 -0.17", "O 130 (GaZn2, was GaZn3) 3.19 -0.47 -0.39", "O 145 (GaZn2) 3.28 -0.27 -0.09", "O 76 (GaZn3, was GaZn2) 3.31 -0.66 -0.40", "Ga 0 (4 O, was 5 O) 3.38 -0.08 -0.54", "Ga 4 (4 O) 3.42 -0.06 -0.27", "O 140 (Ga2Zn, was Ga2) 3.43 -0.44 0.44", "O 142 (GaZn3) 3.66 0.44 0.12", "Ga 20 (4 O, was 5 O) 3.78 -0.22 -0.36", "O 96 (GaZn3) 3.80 0.11 -0.13", "Zn 50 (4 O) 3.92 -0.09 0.06", "Ga 18 (4 O) 3.93 -0.17 -0.26", "Zn 60 (4 O) 3.95 -0.05 -0.02", "Zn 30 (4 O) 3.96 -0.14 0.04", "O 151 (GaZn2, was GaZn3) 3.97 -0.05 -0.43", "Zn 49 (4 O) 4.00 -0.36 -0.64"]}, "initial-state_shifts_in_r²SCAN_of_the_cell's_83_O": {"mean_change_from_the_perfect_film_of_the_18_within_4_Å_eV": -0.17, "greatest_eV": {"here": 0.57, "at_the_same_sites_in_the_perfect_film": 0.9}, "number_over_+0.8_eV": {"here": 0, "at_the_same_sites_in_the_perfect_film": 3}}, "mean_seconds_for_one_hole_on_16_vCPUs,_with_the_last_two_starting_from_r²SCAN's_orbitals": {"the start in PBEsol": 241, "r²SCAN": 317, "LAK": 340, "HSE06": 2678}, "run_times": ["r²SCAN ground state, with core levels and field gradients, in VASP, 2 runs (156 to 157 atoms): 499 to 521 s each on 16 vCPUs (AMD EPYC, Intel Xeon).", "single points with a core hole in r²SCAN, then LAK, then HSE06, in VASP, 3 runs (157 atoms): 3,109 to 4,192 s each on 16 vCPUs (AMD EPYC, Intel Xeon).", "LAK ground state, with core levels and field gradients, in VASP (157 atoms): 487 s on 16 vCPUs (Intel Xeon).", "HSE06 ground state, with core levels and field gradients, in VASP (157 atoms): 2,711 s on 16 vCPUs (AMD EPYC)."]}